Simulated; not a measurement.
{"formula": "HgGaBr", "space_group": "P3m1", "property": "electric field gradients and quadrupole couplings", "method": {"name": "r²SCAN+rVV10", "program": "dft", "known_error": "These runs use's own PAW data, which differ from the ground state's."}, "notes": ["The gradients are for atoms at rest. Vzz is the tensor's principal value of largest size. A coupling is the size of eQVzz/h, for the isotope's tabulated quadrupole moment Q (Stone, IAEA, INDC(NDS)-0833, 2021).", "Spin–orbit coupling is left out, which can move the gradients at and beside Hg. In our tests it moved some heavy elements' by next to nothing, and Bi's in Bi₂Se₃ by over half.", "We haven't compared a gradient at Hg with measurement, so the known error doesn't cover it."], "caution": "Some of these results are doubtful; see the notes after them.", "values": {"sites": {"Hg": {"Vzz_1e21_V_per_m2": 4.24, "asymmetry": 0.0, "Vzz_axis": "along c", "isotope": "201Hg", "quadrupole_coupling_size_MHz": 39.6, "highest_NQR_line_MHz": 19.8}, "Ga": {"Vzz_1e21_V_per_m2": 0.33, "asymmetry": 0.0, "isotope": "69Ga", "quadrupole_coupling_size_MHz": 1.38, "highest_NQR_line_MHz": 0.692}, "Br": {"Vzz_1e21_V_per_m2": -6.25, "asymmetry": 0.0, "isotope": "79Br", "quadrupole_coupling_size_MHz": 46.6, "highest_NQR_line_MHz": 23.3}}}, "structure": {"cell": {"a": 4.327, "c": 5.238}, "sites": [["Hg", "1a", 0, 0, 0], ["Ga", "1b", "1/3", "2/3", 0.2795], ["Br", "1c", "2/3", "1/3", 0.5667]], "relaxed_in": "r²SCAN+rVV10", "starting_structure": "a calculated one from the Alexandria database"}, "ground_state": {"method": "r²SCAN+rVV10", "program": "dft", "energy_above_hull_meV_per_atom": 139, "magnetic_order": "none"}, "notes_on_the_results": {"notes": ["At Ga and Br, a coarser mesh of k-points may change the gradient by up to a quarter, or by 0.04 × 10²¹ V/m² where it is small.", "The remaining notes are on the crystal's structure and ground state.", "The ground state's bands, in r²SCAN+rVV10, touch or overlap only slightly, and that functional can close a real gap."]}, "run_times": {"this_property": ["r²SCAN+rVV10 single point with electric field gradients (3 atoms, 12,348 k-points): 2.5 min on 4 vCPUs (Intel Xeon).", "r²SCAN+rVV10 single point with electric field gradients on a coarser k-mesh as a check (3 atoms, 5,808 k-points): 69 s on 4 vCPUs (Intel Xeon).", "Together these used 15 vCPU-minutes."]}}